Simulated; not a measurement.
{"formula": "Ba4GaSn3", "space_group": "Pmm2", "property": "magnetic moments under pressure", "method": {"name": "r²SCAN, from cells of slightly less and more volume with the shape and atoms relaxed, at 0 K", "program": "dft", "known_error": "In our tests of r²SCAN on three strongly magnetic metals, the net moment's fall with pressure was within 12% of the measured one in two of them, but three times too small in YFe₂, and in 29 crystals whose d ln m/d ln V was 1 or more, another meta-GGA found no magnetic order in half, and typically differed by a factor of two in the rest."}, "notes": ["The values leave out spin–orbit coupling."], "caution": "The crystal's structure or ground state is in some doubt; see the notes after the results.", "values": {"log_moment_slope_with_log_volume": -0.7, "hydrostatic_bulk_modulus_GPa": 29.1}, "structure": {"cell": {"a": 4.663, "b": 5.283, "c": 12.68}, "sites": [["Ba", "1a", 0, 0, 0], ["Ba", "1b", 0, 0.5, 0.4954], ["Ba", "1c", 0.5, 0, 0.7234], ["Ba", "1d", 0.5, 0.5, 0.2265], ["Ga", "1a", 0, 0, 0.2911], ["Sn", "1b", 0, 0.5, 0.7896], ["Sn", "1c", 0.5, 0, 0.4258], ["Sn", "1d", 0.5, 0.5, 0.9329]], "relaxed_in": "r²SCAN", "starting_structure": "a calculated one from the Materials Project"}, "ground_state": {"method": "r²SCAN", "program": "dft", "energy_above_hull_meV_per_atom": 32, "magnetic_order": "ferromagnetic", "kind_of_order_is_decided_in_this_method": false}, "notes_on_the_results": {"notes": ["With 2% less and more volume (steps of 0.02 in ln V), and the shape and atoms relaxed, in the same magnetic order, the pressure changes by +0.61 and −0.55 GPa, which is a bulk modulus of 29.1 GPa. Each 1% of volume changes a by 0.33%, b by 0.28% and c by 0.39%.", "The integral of the spin density's size, which is 0.07 μB per atom, changes by +1.29% when squeezed and by −1.52% when stretched, so d ln m/d ln V is −0.70. The net moment changes by +0.008 and −0.009 μB per formula unit.", "The remaining notes are on the crystal's structure and ground state.", "The magnetic order is undecided, since no order with opposed spins was tried. DFT often gives a metal weak moments that the real one lacks, so this one's may not be real."]}, "run_times": {"this_property": ["r²SCAN relaxation in a fixed cell, 8 runs (8 atoms, 288 k-points, spin-polarised): from 37 s (1 step) to 66 s (4 steps) on 16 vCPUs (AMD EPYC), summing to 7.0 min."]}}